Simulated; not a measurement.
{"formula": "Ho7Rh3", "space_group": "P6_3mc", "property": "optical response and colour of a metal", "method": {"name": "r²SCAN", "program": "our DFT code", "known_error": "In our tests on 21 metals, its reflectance near 633 nm missed the measured one by 4 percentage points in the median, but by 19 to 28 in copper, TiN and AuAl₂, and in an earlier test by 38 in VN."}, "notes": ["The spectrum is that of independent particles, without local fields or spin–orbit coupling. The free electrons' damping isn't calculated, but taken as 0.1 eV. The transitions between bands are smeared by 0.1 eV, and their lifetimes, which would smooth peaks and dips, are left out.", "A reflectance is a flat surface's at normal incidence, and the colour is that of its mirror reflection in daylight. They and ε are means over polarisations. The film is free-standing and has that mean ε, and the sunlight is AM1.5G. The sphere is far smaller than the wavelength, and a value for a range is a mean over photon energy. The dip is the lowest clear local minimum from 390 to 750 nm, and its place is only rough.", "The 4f electrons of Ho are held in the core, so every transition from or to them is missing.", "The lowest plasmon is taken as the first energy at which ε₁ rises through zero with an ε₂ under 2, or under 5 if that zero is sharp. The strongest peak of energy loss can lie far higher. Over 8 eV ε₁ often grazes zero, so the plasmon can be many eV wide, and another zero could have counted. Its energy hasn't been tested against measurement.", "The remaining notes are on the crystal's structure and ground state.", "Ho is calculated as trivalent, with its 4f electrons held in the core, so their moment and levels are left out. Its PAW file is pslibrary's, regenerated with an added f projector that was set by agreement with VASP."], "structure": {"cell": {"a": 9.69, "c": 6.126}, "sites": [["Ho", "2b", "1/3", "2/3", 0], ["Ho", "6c", 0.1237, 0.8763, 0.2057], ["Ho", "6c", 0.4586, 0.5414, 0.5165], ["Rh", "6c", 0.1898, 0.8102, 0.7797]], "relaxed_in": "r²SCAN", "starting_structure": "a calculated one from the Materials Project"}, "values": {"unscreened_plasma_energy_of_free_electrons_eV": 1.19, "least_unscreened_plasma_energy_over_polarisations_eV": 1.12, "polarisation_of_plasmon_and_onset": "along c", "lowest_plasmon_eV": 12.74, "interband_onset_eV": null, "reflectance_percent": {"450 nm": 51, "550 nm": 49, "633 nm": 53, "650 nm": 54}, "permittivity_at_633_nm": {"ε1": -1.7, "ε2": 17}, "dip_in_reflectance": {"wavelength_nm": 520, "reflectance_percent": 49}, "interband_ε2": {"0.5 eV": 97, "0.75 eV": 59, "1 eV": 34, "1.25 eV": 30, "1.5 eV": 26, "2 eV": 17, "3 eV": 15, "5 eV": 5.1}, "plasmonic_quality_−ε1/ε2_at_633_nm": 0.1, "colour_CIELAB": {"L*": 76, "a*": 2, "b*": -1, "C*": 3}, "sunlight_absorbed_by_an_opaque_piece_percent": 43, "daylight_through_a_10_nm_film_percent": 27, "width_of_hyperbolic_range_eV": 0.0, "absorption_of_a_small_sphere_in_water_um2_per_um3": {"400 to 700 nm": 16, "700 to 1350 nm": 5.4}, "mean_interband_ε2_from_800_to_2500_nm": 45}, "ground_state": {"method": "r²SCAN", "program": "our DFT code", "energy_above_hull_meV_per_atom": 4, "magnetic_order_without_4f_moments": "none"}, "notes_on_the_results": {"notes": ["The free electrons' plasma energy is 1.19 eV (1.1 across c and 1.3 along c). The plasmon is given for light polarised along c, where the crystal conducts best. That polarisation's ε₁ first rises through zero at 1.92 eV, but with an ε₂ of 14 that is too damped to count as a plasmon. The lowest zero that is sharp, or has little loss, is the plasmon at 12.74 eV.", "For light polarised along c, the ε₂ of the transitions between bands is already over 1 at 0.3 eV, the lowest energy that is looked at, so no onset is given. A clear window, in which it stays under 1 just above the plasmon, is looked for only where the plasmon lies under 5 eV.", "At 633 nm, by axis, ε is −2.9 + 19i across c and 0.77 + 15i along c. Depending on the polarisation, it reflects 56% across c and 47% along c, a contrast of 8 points by the unrounded values.", "The absorption of a small sphere of it in water has no strong, clear peak between 0.5 and 5 eV, but rises to 97 μm² per μm³ by 5 eV. The sphere's plasmon needs ε₁ near −3.5 and a small ε₂.", "From 1.93 eV to 2.20 eV, ε₁ is negative for one polarisation and positive for another, and that is the widest of several such stretches. But to count as hyperbolic it has to be larger in size than ε₂ in both, and no such range is 0.05 eV wide. Within that stretch it comes nearest at 2.06 eV, where ε is −1.8 + 17i across c and 1.6 + 15i along c."]}, "run_times": {"this_property": ["Our DFT code, r²SCAN single point with independent-particle optics (20 atoms, 175 k-points, 367 bands, k·p interpolation between the k-points): 6.1 min on 4 vCPUs (AMD EPYC)."]}}